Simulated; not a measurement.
{"formula": "BaNdAuSe2S", "space_group": "Cmcm", "property": "band gap", "method": {"name": "HSE06, without phonons or spin–orbit coupling, but for the values that name the coupling", "program": "our DFT code", "known_error": "In our tests on six semiconductors with 4f electrons in the core, HSE06's gap was narrower than the measured one, mostly an edge of absorption, by 0.35 eV on average and by up to 0.6."}, "notes": ["Real 4f levels can lie within the gap, and absorb light below it.", "Coordinates of k are in the reciprocal axes of the conventional cell.", "The remaining notes are on the crystal's structure and ground state.", "Nd is calculated as trivalent, with its 4f electrons held in the core, so their moment and levels are left out. Its PAW file is pslibrary's, regenerated with an added f projector that was set by agreement with VASP.", "The ground state's values with spin–orbit coupling are our DFT code's without it, plus the changes that VASP finds in r²SCAN, since our DFT code can't add it with our PAW files that hold 4f electrons in the core."], "structure": {"cell": {"a": 4.242, "b": 14.008, "c": 10.633}, "sites": [["Ba", "4c", 0, 0.2593, 0.25], ["Nd", "4a", 0, 0, 0], ["Au", "4c", 0, 0.5303, 0.25], ["Se", "8f", 0, 0.3558, 0.5558], ["S", "4c", 0, 0.9244, 0.25]], "relaxed_in": "r²SCAN+rVV10", "starting_structure": "a calculated one from the Open Quantum Materials Database"}, "values": {"band_gap_eV": 1.89, "gap_type": "indirect", "valence_top_at": "Γ", "conduction_bottom_at": "zone-boundary point k = (0, 1, 0)", "least_direct_gap_eV": 2.2, "least_direct_gap_at": "Γ", "band_gap_with_spin_orbit_eV": 1.86, "least_direct_gap_with_spin_orbit_eV": 2.16}, "ground_state": {"method": "r²SCAN+rVV10", "program": "our DFT code", "energy_above_hull_meV_per_atom": 3, "band_gap_eV": 1.43, "band_gap_with_spin_orbit_eV": 1.4, "magnetic_order_without_4f_moments": "none"}, "notes_on_the_results": {"notes": ["The gap with spin–orbit coupling is HSE06's, less the 0.03 eV that the coupling takes from the gap in VASP's r²SCAN on this structure. That is only an estimate. The least direct gap with it is estimated in the same way. The coupling can't be added in our DFT code, since our PAW files with 4f electrons in the core are only scalar-relativistic."]}, "run_times": {"this_property": ["Our DFT code, HSE06 single point with band energies (12 atoms, 81 k-points, bands at 4 k-points): 5.9 min on 16 vCPUs (Intel Xeon)."]}}